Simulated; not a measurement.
{"fragment": "MoH2Cp2", "formula": "MoC10H12", "covered_by": "CO*, 11 in the cell, or 6.6 a nm²", "abbreviations": {"Cp": "cyclopentadienyl, C5H5"}, "face": "Mo(321)", "about": "Part of a network of reactions for the thermal atomic layer deposition of Mo on itself. The slab was cut from the crystal at rev-vdW-DF2's lattice (a = 3.149 Å), and is 8.2 Å thick, with its lowest 45% of atoms held. It has narrow (110) terraces, between close-packed steps. In rev-vdW-DF2's tests of this slab with Cl, CO and an adatom, a finer k-mesh than the energies' moved an energy of adsorption by up to 0.02 eV (0.9%), a wider cell (where the site was the same) by 0.010 eV (0.5%), and more held layers by 0.007 eV (0.4%), where the percentages are of those energies' mean size.", "method": "Plane-wave PAW DFT in our DFT code. rev-vdW-DF2 made the structures and vibrations, from starts that learned potentials proposed, and r²SCAN+rVV10, optB88-vdW and RPBE are single points on those structures. optB88-vdW is close kin to rev-vdW-DF2, so their agreement shows little. RPBE has no dispersion, so it binds large fragments too weakly, to the slab and to each other. A star marks what is adsorbed. Energies are electronic, with no zero-point energy unless they say so. PET-MAD ran with D3 dispersion. The slab is Mo99, with its lowest 45 atoms held, in a cell of 1.67 nm² by 25 Å, with a dipole correction. Its k-mesh is 2×2 shifted for structures and 2×2 shifted for energies, which are extrapolated from a Gaussian smearing of 0.2 eV. Each energy had a search for lower electronic states. rev-vdW-DF2's also tested for a magnet, and the other methods have spin only where it found one. In a bond or a structure the slab's atoms are marked (s) and the layer's (l), and z is from the slab's highest atom under the layer alone. Atoms count as bonded within 1.22 times the sum of their covalent radii plus 0.1 Å, and hollows of different stacking aren't told apart. Wavenumbers are with the slab held still, so by the reduced mass the stretch of a bond to one of its atoms is too low, by up to about half where that atom is much the lighter. The layer is held still too, so the stretch of a heavy atom's bond to one of its light atoms can be several times too low. The layer's copies are spectators, and whatever the equation names is added to them. Every structure has that same count, which stay whole on the slab but are arranged anew, and its energy is taken against the layer alone, as its own search arranged it, which needn't be the lowest way. What is added can squeeze the spectators into the rest of a small cell, which can cost more than on a wide face at this coverage. Only a metal atom that is added, bare or in a complex, may bond to spectators, and not if one of its ligands is their like. Any other bond to one counts as another species, and so as another step. Whether such a layer would form, or last at a process's temperature, isn't tested here.", "the_layer_alone_in_rev-vdW-DF2": {"copies_by_their_bonds": {"C to 4 Mo; O to 1 Mo": 5, "C to 3 Mo; O to 2 Mo": 4, "C to 2 Mo; O to 1 Mo": 1, "C to 3 Mo; O to 1 Mo": 1}}, "known_errors": ["Against 9 binding energies of H, O and small molecules on Ru, Rh and Ir, derived from measurements, the mean absolute error was 0.33 eV (29% of the mean size) in rev-vdW-DF2, 0.49 (43%) in r²SCAN+rVV10, 0.33 (29%) in optB88-vdW and 0.29 (25%) in RPBE. In rev-vdW-DF2, all of them were too strong. RPBE's error is mostly that of NH₃ and two alkanes, which it binds too weakly or not at all. In rev-vdW-DF2, 7 differences between them of over 0.2 eV (0.61 on average) were 25% off, and 100% had the right sign. So rev-vdW-DF2 missed our pass mark (0.2 eV and 25%, with differences under 50% off and 85% right in sign). Trends between faces are barely tested. No measured case had a halogen, a precursor or a large ligand, or was on Mo or a compound.", "In all 26 whole reactions that were checked against tabulated enthalpies (of metal halides, carbonyls and RuO₄), all four methods put the way from the gaseous precursor to the film too far uphill, by a mean 1.6 to 1.9 eV a molecule (47% to 57% of the mean size). Their spread doesn't show this error, and how it's shared among the steps is unknown.", "That check is of clean faces. Among spectators only two values were checked, water's binding among O on Ru and CO's barrier to burning among O on Rh (with 0.44 of a layer, against the measured 0.5), and the mean absolute error was 0.18 eV (20% of the mean size) in rev-vdW-DF2, 0.33 (37%) in r²SCAN+rVV10, 0.18 (21%) in optB88-vdW and 0.27 (30%) in RPBE. These are too few for a pass.", "A lower arrangement may exist. A fragment that is no step's reactant has seldom had such a start.", "Of 161 random states and tops on covered faces, a search twice as long from another seed found one lower by over 0.1 eV for 29 (18%), by 1.12 eV at most, and only a higher one for 25. It found one for 1 of the 2 that had none.", "In 14 random cases with no spin in the narrower cells, VASP's r²SCAN+rVV10 gave the saddles' heights over their two ends within 0.008 eV of this program's on average (1.0% of their mean size), and 0.04 eV at worst."], "search": "The learned potential PET-MAD relaxed 56 starts, and then 32 changes to the lowest. The starts brought the free molecule down onto the layer or into a hole in it, or took its poses from the clean face, so a lower form may lie behind a barrier. Some were set aside, as it broke up (4 starts). Another learned potential relaxed the lowest again. DFT relaxed 4 of the proposed structures.", "reaction": "MoH2Cp2(g) → MoH2Cp2*", "its_energy_eV": {"covered": {"rev-vdW-DF2": -3.55, "r²SCAN+rVV10": -3.69, "optB88-vdW": -3.5, "RPBE": -1.03, "range": "2.66 eV, 90% of their mean size (0.19 eV without RPBE)", "signs": "agree"}, "clean": {"rev-vdW-DF2": -4.55, "r²SCAN+rVV10": -5.07, "optB88-vdW": -4.32, "RPBE": -2.2}}, "rise_from_the_clean_face_eV": {"rev-vdW-DF2": 1.0, "r²SCAN+rVV10": 1.37, "optB88-vdW": 0.82, "RPBE": 1.17, "range": "0.55 eV, 50% of their mean size (0.55 eV without RPBE)", "signs": "agree"}, "entrance": "PET-MAD pressed the molecule through the layer onto the slab and lifted it off in several ways, and DFT relaxed only the highest point of the lowest one or two, with the height of its centre held and springs that keep its bonds from stretching far, which can raise it. A point whose layer then moved by over 0.8 Å is passed over, so the easiest way in may be lower. It lay 3.8 Å from the slab, and at -0.59 eV against the free molecule in rev-vdW-DF2. So no clear barrier over the gas was seen, but the potential may hide one further in.", "in_rev-vdW-DF2": {"bonded": "Mo to 6 Mo; C to 1 Mo (×4); C to 3 Mo; C to 2 Mo; H to 1 Mo; H to 2 Mo (×2)", "bonded_on_the_clean_face": "Mo to 6 Mo; C to 1 Mo (×3); C to 3 Mo (×2); C to 2 Mo; H to 1 Mo (×2)", "bonds_to_the_slab_Å": {"Mo1–Mo(s)": [2.76, 2.87, 2.95, 3.09, 3.27, 3.3], "C2–Mo(s)": [2.18], "C4–Mo(s)": [2.48, 2.48, 2.66], "C6–Mo(s)": [2.17], "C8–Mo(s)": [2.38], "C10–Mo(s)": [2.5, 2.57], "C20–Mo(s)": [2.47], "H21–Mo(s)": [2.15], "H22–Mo(s)": [1.97, 2.07], "H23–Mo(s)": [1.96, 1.99]}, "own_bonds_Å": {"C2–C4": 1.47, "Mo1–C6": 2.39, "C4–C6": 1.51, "Mo1–H7": 2.03, "C6–C8": 1.48, "C2–C10": 1.44, "C8–C10": 1.45, "Mo1–C12": 2.38, "Mo1–C14": 2.36, "C12–C14": 1.41, "Mo1–C16": 2.33, "C14–C16": 1.44, "Mo1–C18": 2.34, "C16–C18": 1.42, "Mo1–C20": 2.33, "C12–C20": 1.44, "C18–C20": 1.44, "Mo1–H22": 1.89, "Mo1–H23": 1.86}, "bader_charge_e": -1.04, "bader_charges_e": {"Mo1": 0.85, "C2": -0.2, "C4": -0.28, "C6": -0.36, "C8": -0.21, "C10": -0.18, "C12": -0.09, "C14": -0.11, "C16": -0.14, "C18": -0.14, "C20": -0.25}, "work_function_eV": {"the_layer_alone": 5.54, "with_it": 4.86}, "wavenumbers_cm-1": "79 96 107 127 131 156 176 193 204 225 287 305 310 333 367 521 562 573 588 657 697 708 717 747 781 782 800 814 825 831 838 862 873 891 903 910 956 967 990 1016 1029 1034 1041 1056 1064 1082 1095 1105 1129 1191 1201 1218 1264 1303 1319 1323 1343 1377 1416 2592 2785 2920 3070 3108 3118 3126 3136 3147 3167", "to_the_nearest_spectators_Å": ["H9–O(l) 2.34", "H3–O(l) 2.38", "H19–O(l) 2.43"], "structure_Å": "Mo1 0.00 0.00 0.94; C2 0.53 4.66 1.85; H3 1.08 5.39 2.44; C4 1.11 3.47 1.21; H5 2.18 3.24 1.37; C6 0.10 2.36 1.32; H7 0.53 1.61 2.06; C8 -1.17 3.04 1.64; H9 -2.04 2.51 2.02; C10 -0.89 4.43 1.96; H11 -1.57 5.08 2.51; C12 -1.62 -0.92 2.41; H13 -2.69 -0.91 2.21; C14 -0.88 0.03 3.13; H15 -1.28 0.94 3.57; C16 0.50 -0.40 3.18; H17 1.31 0.10 3.71; C18 0.60 -1.64 2.50; H19 1.46 -2.31 2.51; C20 -0.71 -1.96 1.99; H21 -1.09 -2.97 1.72; H22 1.76 0.41 0.37; H23 -1.48 -0.44 -0.10; Mo(s) 1.87 0.74 -1.67; Mo(s) -0.48 -0.66 -1.81; Mo(s) -0.16 2.35 -0.84; Mo(s) -2.43 1.03 -1.00; Mo(s) -0.30 -2.82 -0.28; Mo(s) 2.05 -1.45 -0.21; Mo(s) 0.19 5.28 -0.21; Mo(s) 2.19 3.79 -1.00; Mo(s) -2.24 4.20 -0.13; O(l) -4.08 1.41 1.66; O(l) 3.29 6.10 1.89; O(l) 3.14 -3.99 1.98"}, "doubts": ["Some of these results are doubtful; see the notes after them."], "notes_on_the_results": {"doubts": ["MoH2Cp2* has a ring that lies on the surface, and holds its Mo by only one carbon, so it's well on the way to splitting.", "MoH2Cp2* on the clean face has a ring that lies on the slab, and holds its Mo by only one carbon, so it's well on the way to splitting.", "On PET-MAD 18 of 112 starts of MoH2Cp2* on the clean face broke up, so it may split as it lands. Its state is only the lowest that stayed whole."]}, "run_times": ["a search for a fragment's layers with the learned potential PET-MAD (161 atoms): 7,889 s on 16 vCPUs (Intel Xeon).", "anneals by molecular dynamics, and relaxations with a learned potential, and not DFT (121 atoms): 131 s on one shared H100.", "relaxations with a learned potential, and not DFT, 2 runs (121 to 144 atoms): 2 to 3 s each on one shared H100.", "rev-vdW-DF2 relaxation of a slab in our DFT code, 8 runs (121 to 144 atoms): 196 to 1,191 s each on 16 vCPUs (AMD EPYC, Intel Xeon).", "rev-vdW-DF2 single point on a slab in our DFT code, with a search for lower electronic states, 6 runs (121 to 144 atoms): 64 to 1,401 s each on 16 vCPUs (AMD EPYC, Intel Xeon).", "a search for a fragment's poses with the learned potential PET-MAD (122 atoms): 1,407 s on 16 vCPUs (AMD EPYC).", "a search for a fragment's poses among spectators with the learned potential PET-MAD (144 atoms): 1,482 s on 16 vCPUs (AMD EPYC).", "r²SCAN+rVV10 single point on a slab in our DFT code, with a search for lower electronic states, 3 runs (121 to 144 atoms): 270 to 551 s each on 16 vCPUs (AMD EPYC, Intel Xeon).", "optB88-vdW single point on a slab in our DFT code, with a search for lower electronic states, 4 runs (121 to 144 atoms): 76 to 1,307 s each on 16 vCPUs (AMD EPYC, Intel Xeon).", "RPBE single point on a slab in our DFT code, with a search for lower electronic states, 4 runs (121 to 144 atoms): 57 to 1,351 s each on 16 vCPUs (AMD EPYC, Intel Xeon).", "rev-vdW-DF2 force constants of an adsorbate by finite differences in our DFT code, 4 runs (144 atoms): 1,395 to 4,528 s each on 16 vCPUs (AMD EPYC, Intel Xeon).", "rev-vdW-DF2 relaxation with a molecule's height held in our DFT code, with the learned potential PET-MAD choosing the steps, 2 runs (144 atoms): 1,374 to 1,469 s each on 16 vCPUs (AMD EPYC).", "a single point in our DFT code, with no result as it passed its time limit: 10,804 s on 16 vCPUs (AMD EPYC).", "r²SCAN+rVV10 single point on a slab in our DFT code, with a search for lower electronic states (144 atoms): 6,741 s on 32 vCPUs (AMD EPYC)."]}